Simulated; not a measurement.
{"subject": "Diffusion of one W adatom on monolayer MoS₂ under 3% of biaxial tension", "series": ["Adatoms on monolayer MoS₂ under 3% of biaxial tension, in which the adatom changes", "W adatoms on monolayer MoS₂, under strain, in which the biaxial strain changes"], "substrate": "The cell has Mo₁₆S₃₂ and one adatom, in 13.07 × 13.07 Å at 60°, and is 18.6 Å high. The sheet is free-standing, with no atom held, and its unstrained r²SCAN+rVV10 lattice constant is 3.172 Å. The clean slab was relaxed in each semilocal method, also from one random shake, which found nothing lower by over 0.02 eV.", "method": {"r²SCAN+rVV10": "Plane-wave PAW in the DFT code, with a cutoff of 450 eV (the middle of a smooth one), 2 × 2 k-points centred on Γ, Gaussian smearing of 0.01 eV extrapolated to zero, and a dipole correction. Spin is collinear, with a free moment. Each site and saddle is converged to 0.03 eV/Å on DFT's own forces, and each saddle's DFT curvature along its path is negative or nearly zero, unless a doubt says otherwise. Forces had an SCF tolerance of 1e-6 eV an atom, which is looser than the default. Each energy had the default, and the program's search for lower electronic states.", "rev-vdW-DF2": "Converged in the same way at its own lattice constant (-0.1%), with a cutoff of 420 eV. Its points began at r²SCAN+rVV10's, and it had no search of its own for other sites or paths.", "PBEsol": "Converged in the same way at its own lattice constant (-1.0%), with a cutoff of 420 eV. Its points began at r²SCAN+rVV10's, and it had no search of its own for other sites or paths.", "HSE06+D3(BJ)": "Single points on r²SCAN+rVV10's structures, at 420 eV, with the search for lower electronic states. D3 has its published weights, under which its coefficients can jump along a path, so the barriers are HSE06's without it. Only each route's highest saddle was repeated.", "search": "The learned potential PET-MAD-S v1.6.0, corrected to this case's 15 r²SCAN+rVV10 points, proposed the structures. From 6 unlike places it found 1 site and traced 2 paths between sites. Exchange with the surface's atoms isn't covered. Every energy here is DFT's, but which sites a saddle joins, and the stability of each point in other directions, rest on that corrected potential.", "left_out": "The energies have no zero-point or thermal part, and no spin–orbit coupling. The cell is neutral, and the surface has no defects but those named."}, "known_errors": ["Against 87 measured barriers on flat faces, mostly of metals, r²SCAN+rVV10's median error is 26% (0.08 eV), more often too high than too low, which misses our mark of 20%. Between cases that share an adatom or a substrate and differ by over 0.1 eV, it has the right order in 169 of 186 pairs, with a mean error of 47% of the mean difference. The measurements have errors too, and those of different laboratories sometimes differ severalfold. Only 9 of them aren't on metals (Ge(001), Si(001), TiO2(110), graphene), and there the median error is 31% (0.09 eV), or 26% in PBEsol.", "Against 26 measured adsorption energies of metal atoms, nearly all on metals, r²SCAN+rVV10's median error is 26% (0.53 eV; always guessing the measured median gives 15%), and it binds too strongly in 21. That misses our mark of 10%.", "A harder search from other starts, begun on another potential, was made for 10 random cases of this sort. It changed 1 of 8 barriers by over 0.03 eV (+0.03 eV), and 1 more had a value in only one of the searches. Rearranged structures are only met by chance, and it met one over 0.1 eV below the usual search's lowest in none of those cases. In one its lowest site was 0.4 eV (15%) higher.", "In 5 random cases on sheets, a wider cell changed barriers by a mean of 0.01 eV (2% of their mean size) and at most 0.02 eV, and adsorption energies by a mean of 0.03 eV (1% of their mean size) and at most 0.08 eV. In 1 case the larger cell gave no barrier."], "meanings": "An adsorption energy is from the clean slab and the free atom, and is negative where the atom binds. A barrier for hopping is the highest saddle on the lowest route that was found from the adatom's lowest site to a copy of it, less that site's energy. A structure counts as rearranged, and not as a site, if an atom of the slab has left its place, or if the adatom lies over 2 Å below where it would touch the slab from above (by covalent radii).", "doubts": ["Some of these results are doubtful; see the notes after them."], "energies_eV": {"adsorption energy": {"r²SCAN+rVV10": -3.233, "rev-vdW-DF2": -3.789, "PBEsol": -4.079, "HSE06+D3(BJ)": -3.489}, "adsorption energy in the rearranged structure": {"r²SCAN+rVV10": -4.355}}, "not_found": ["r²SCAN+rVV10 has no barrier for hopping in the easiest direction, as the paths that were tried lead down into a rearranged structure."], "agreement_between_methods": ["The adsorption energy spans 0.846 eV among these 4 methods, or 23% of their mean size.", "They agree on the sign of each energy that more than one of them gives."], "sites_and_saddles_in_r²SCAN+rVV10": {"lowest site": {"nearest_neighbours_A": "2 S at 2.30, 1 Mo at 2.33", "height_over_the_clean_slab's_outermost_atom_A": -0.09, "most_displaced_atom_of_the_slab": "S, by 0.73 Å", "adatom's_Bader_charge_e": 1.01, "adatom's_Hirshfeld_moment_muB": 0.0, "highest_filled_and_lowest_empty_level_at_the_sampled_k_points_from_the_vacuum_eV": {"r²SCAN+rVV10": [-5.38, -4.71], "HSE06+D3(BJ)": [-5.66, -4.52]}, "atoms_around_the_adatom_A": "W 0.00 0.00 0.00; S 2.26 0.14 0.44; S -2.26 0.14 0.44; Mo 0.00 -1.00 -2.11; S 0.00 -2.49 -0.20; S 0.00 2.54 0.26; Mo -1.85 1.83 -1.27; Mo 1.85 1.83 -1.27; S 1.86 0.07 -3.01; S -1.86 0.07 -3.01; S 0.00 2.65 -2.74; Mo -3.40 -0.99 -1.44; Mo 3.40 -0.99 -1.44"}, "rearranged structure": {"energy_over_the_lowest_site_eV": -1.121, "nearest_neighbours_A": "1 S at 2.13, 2 S at 2.49, 2 Mo at 2.60", "height_over_the_clean_slab's_outermost_atom_A": 0.22, "most_displaced_atom_of_the_slab": "S, by 2.05 Å, with its neighbours 1 W at 2.13 Å", "adatom's_Bader_charge_e": 1.02, "adatom's_Hirshfeld_moment_muB": 0.0, "highest_filled_and_lowest_empty_level_at_the_sampled_k_points_from_the_vacuum_eV": {"r²SCAN+rVV10": [-5.89, -4.96]}, "atoms_around_the_adatom_A": "W 0.00 0.00 0.00; S 0.97 -0.56 1.81; S -0.88 2.32 -0.19; S -2.45 -0.39 -0.19; Mo -1.02 -1.43 -1.92; Mo 0.73 1.60 -1.92; Mo 2.24 -1.29 -1.74; S -0.94 -3.26 -0.32; S 2.35 2.44 -0.32; S 0.67 -0.39 -3.33; Mo -2.55 1.47 -1.77; S 3.90 -0.38 -0.23; S 2.28 -3.19 -0.23"}}, "clean_surface": {"band_edges_on_a_Γ_centred_3x3_mesh_from_the_vacuum_eV": {"r²SCAN+rVV10": [-5.96, -4.88], "HSE06+D3(BJ)": [-6.21, -4.76]}, "the_same_at_the_k_points_of_the_adatom's_runs,_which_can_miss_the_edges": {"r²SCAN+rVV10": [-5.96, -4.68], "HSE06+D3(BJ)": [-6.21, -4.53]}}, "free_atom": {"moment_muB": {"r²SCAN+rVV10": 6.0, "rev-vdW-DF2": 6.0, "PBEsol": 6.0, "HSE06+D3(BJ)": 6.0}, "note": "Each is that method's lowest state, while the real atom has 4 unpaired electrons (by ASE's table)."}, "notes_on_the_results": {"doubts": ["The search met a structure in which the atom has gone beneath the surface, or displaced or reacted with its atoms, and which is 1.12 eV lower in r²SCAN+rVV10. So any barriers are those of a metastable adatom, and the barrier to that structure, which wasn't calculated, may be lower."]}, "run_times": ["r²SCAN+rVV10 scan of a sheet's lattice constant in the DFT code (3 atoms): 13 s on 8 vCPUs (AMD EPYC).", "r²SCAN+rVV10 relaxation of a clean slab (48 atoms): 144 s on 16 vCPUs (AMD EPYC).", "search for sites and paths on the learned potential PET-MAD-S v1.6.0 (49 atoms): 118 s on 8 vCPUs (AMD EPYC).", "r²SCAN+rVV10 single points that steer the search in the DFT code, 3 runs (49 atoms): 84 to 103 s each on 16 vCPUs (AMD EPYC, Intel Xeon 6975P-C).", "search for sites and paths on the learned potential PET-MAD-S v1.6.0, corrected to the DFT points so far, 3 runs (49 atoms): 127 to 208 s each on 8 vCPUs (AMD EPYC, Intel Xeon).", "r²SCAN+rVV10 points that settle a minimum, and its search for lower states, in the DFT code, 2 runs (49 atoms): 446 to 470 s each on 16 vCPUs (Intel Xeon 6975P-C).", "r²SCAN+rVV10 single point of a clean slab, with the search for lower states, in the DFT code (48 atoms): 347 s on 16 vCPUs (Intel Xeon).", "r²SCAN+rVV10 states of a free atom in the DFT code (1 atoms): 31 s on 8 vCPUs (AMD EPYC).", "r²SCAN+rVV10 single point of a clean slab, for its band edges, in the DFT code (48 atoms): 10 s on 32 vCPUs (AMD EPYC).", "rev-vdW-DF2 scan of a sheet's lattice constant in the DFT code (3 atoms): 16 s on 8 vCPUs (AMD EPYC).", "rev-vdW-DF2 relaxation of a clean slab, 2 runs (48 atoms): 19 to 127 s each on 16 vCPUs (AMD EPYC 9755, Intel Xeon 6975P-C).", "rev-vdW-DF2 single point of a clean slab, with the search for lower states, in the DFT code (48 atoms): 40 s on 16 vCPUs (AMD EPYC).", "rev-vdW-DF2 states of a free atom in the DFT code (1 atoms): 30 s on 8 vCPUs (AMD EPYC).", "rev-vdW-DF2 points that settle a minimum, and its search for lower states, in the DFT code (49 atoms): 238 s on 16 vCPUs (Intel Xeon).", "PBEsol scan of a sheet's lattice constant in the DFT code (3 atoms): 12 s on 8 vCPUs (AMD EPYC).", "PBEsol relaxation of a clean slab, 2 runs (48 atoms): 16 to 60 s each on 16 vCPUs (AMD EPYC 9755, Intel Xeon).", "PBEsol single point of a clean slab, with the search for lower states, in the DFT code (48 atoms): 49 s on 16 vCPUs (AMD EPYC 9755).", "PBEsol states of a free atom in the DFT code (1 atoms): 13 s on 8 vCPUs (AMD EPYC).", "PBEsol points that settle a minimum, and its search for lower states, in the DFT code (49 atoms): 105 s on 16 vCPUs (AMD EPYC).", "HSE06+D3(BJ) single point of a clean slab, with the search for lower states, in the DFT code (48 atoms): 27 s on one H100.", "HSE06+D3(BJ) states of a free atom in the DFT code (1 atoms): 27 s on 8 vCPUs (AMD EPYC).", "HSE06+D3(BJ) single point of a clean slab, for its band edges, in the DFT code (48 atoms): 8 s on one H100.", "HSE06+D3(BJ) single points, with the search for lower states, in the DFT code (49 atoms): 33 s on one H100."]}